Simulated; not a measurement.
{"formula": "Sr2RhF7", "space_group": "P2_1/c", "property": "phonon spectrum", "method": {"name": "harmonic phonons by finite displacements in r²SCAN", "program": "The DFT code for the forces and phonopy 4.13 for the interpolation, with our own scripts for the force constants and sums", "known_error": "In our tests of r²SCAN on insulators without moments, the highest optical frequency at Γ, without any longitudinal shift, was typically 1.3% from the measured one (91 crystals) and the entropy at 298 K 1.2% (62), with nine in ten within about 6 and 4%, but one soft polar mode was 30% too low."}, "notes": ["The force constants are from frozen waves at 8 distinct wavevectors, on a superlattice that is at least 11 Å across.", "The LO–TO splitting is from Born charges and ε∞ found by perturbation theory with r²SCAN.", "The optical frequencies at Γ are without the shift of the longitudinal modes.", "The sums over the modes are given whether or not the crystal survives to each temperature, and leave out anharmonicity and thermal expansion.", "An instability between the calculated wavevectors could be missed, as could a weak one to a uniform strain.", "The Debye temperature is that of a Debye spectrum with the same mean frequency, and can lie far from the usual one, which rests on the sound waves.", "The dispersion's lines are in the reciprocal axes of the conventional cell, and run from Γ up to the wave that doubles the primitive cell. A point with * is interpolated, which is least sure for the lowest branches, and can make a real mode imaginary. At ζ = 0 the longitudinal modes have their shift for that direction. Only the lowest and the highest modes are listed, and … stands for the rest.", "Wavevectors q are in the reciprocal axes of the conventional cell.", "The remaining notes are on the crystal's structure and ground state.", "In our tests on compounds of Rh, Ir, Pd, Pt or Au with oxygen or a halogen, the gap in r²SCAN was typically 30 to 50% narrower than HSE06's, which may itself be too wide."], "values": {"has_imaginary_modes": false, "highest_frequency_cm-1": 574, "optical_frequencies_at_gamma_cm-1": [56, 58, 63, 65, 68, 77, 81, 86, 88, 88, 91, 92, 93, 100, 102, 104, 107, 109, 110, 111, 118, 122, 122, 122, 125, 125, 126, 130, 135, 136, 136, 136, 141, 144, 146, 151, 152, 154, 166, 169, 169, 171, 175, 176, 178, 186, 192, 197, 200, 200, 210, 214, 215, 218, 219, 226, 226, 236, 238, 243, 244, 247, 252, 256, 260, 261, 265, 265, 266, 270, 273, 275, 275, 278, 280, 280, 288, 307, 309, 310, 313, 316, 319, 319, 320, 333, 334, 354, 354, 363, 363, 408, 411, 463, 463, 464, 465, 480, 482, 482, 486, 491, 496, 496, 509, 511, 511, 512, 520, 523, 524, 526, 529, 540, 540, 553, 556], "highest_longitudinal_frequency_at_gamma_cm-1": 574, "frequencies_at_zone_boundary_cm-1": {"q = (0, 1/2, 0)": [32, 32, 35, 35, 63, 63, 74, 74, 76, 76, 87, 87, 89, 89, 91, 91, 101, 101, 104, 104, 109, 109, 113, 113, 117, 117, 125, 125, 128, 128, 133, 133, 139, 139, 141, 141, 148, 148, 157, 157, 160, 160, 168, 168, 174, 174, 178, 178, 189, 189, 201, 201, 206, 206, 215, 215, 220, 220, 222, 222, 238, 238, 243, 243, 247, 247, 259, 259, 262, 262, 266, 266, 270, 270, 276, 276, 279, 279, 284, 284, 307, 307, 315, 315, 316, 316, 324, 324, 332, 332, 359, 359, 371, 371, 410, 410, 463, 463, 464, 464, 481, 481, 487, 487, 499, 499, 508, 508, 512, 512, 517, 517, 524, 524, 530, 530, 545, 545, 563, 563], "q = (0, 0, 1/2)": [41, 41, 54, 54, 61, 61, 67, 67, 70, 70, 78, 78, 86, 86, 90, 90, 100, 100, 106, 106, 116, 116, 118, 118, 119, 119, 123, 123, 125, 125, 130, 130, 141, 141, 145, 145, 150, 150, 156, 156, 162, 162, 164, 164, 173, 173, 185, 185, 191, 191, 200, 200, 202, 202, 212, 212, 221, 221, 228, 228, 238, 238, 250, 250, 253, 253, 254, 254, 260, 260, 266, 266, 271, 271, 277, 277, 281, 281, 285, 285, 308, 308, 312, 312, 318, 318, 325, 325, 333, 333, 354, 354, 369, 369, 410, 410, 463, 463, 465, 465, 482, 482, 484, 484, 493, 493, 496, 496, 511, 511, 516, 516, 529, 529, 540, 540, 549, 549, 562, 562], "q = (0, 1/2, 1/2)": [41, 41, 58, 58, 60, 60, 60, 60, 70, 70, 81, 81, 87, 87, 102, 102, 102, 102, 109, 109, 111, 111, 112, 112, 119, 119, 120, 120, 124, 124, 126, 126, 142, 142, 142, 142, 153, 153, 155, 155, 163, 163, 169, 169, 172, 172, 179, 179, 194, 194, 196, 196, 206, 206, 212, 212, 218, 218, 228, 228, 244, 244, 245, 245, 252, 252, 253, 253, 262, 262, 265, 265, 274, 274, 274, 274, 280, 280, 285, 285, 309, 309, 314, 314, 318, 318, 322, 322, 331, 331, 360, 360, 372, 372, 408, 408, 464, 464, 464, 464, 483, 483, 483, 483, 493, 493, 497, 497, 512, 512, 516, 516, 530, 530, 533, 533, 552, 552, 563, 563], "q = (1/2, 0, 0)": [48, 61, 65, 68, 70, 73, 74, 74, 78, 80, 82, 86, 90, 91, 92, 93, 100, 103, 105, 106, 109, 111, 112, 112, 117, 117, 118, 120, 126, 128, 131, 132, 139, 140, 143, 144, 144, 148, 151, 155, 160, 162, 163, 166, 173, 177, 178, 184, 194, 196, 196, 198, 199, 209, 214, 217, 222, 222, 232, 233, 236, 241, 242, 246, 247, 249, 255, 261, 263, 267, 269, 271, 273, 274, 277, 279, 282, 284, 285, 289, 303, 305, 307, 311, 317, 318, 320, 327, 327, 330, 348, 348, 359, 361, 406, 407, 467, 469, 473, 477, 479, 483, 484, 488, 489, 497, 503, 504, 509, 509, 513, 519, 523, 527, 530, 534, 545, 546, 547, 561], "q = (1/2, 0, 1/2)": [50, 50, 58, 58, 71, 71, 79, 79, 82, 82, 84, 84, 88, 88, 95, 95, 101, 101, 107, 107, 111, 111, 114, 114, 122, 122, 122, 122, 127, 127, 130, 130, 140, 140, 143, 143, 149, 149, 150, 150, 155, 155, 166, 166, 178, 178, 184, 184, 187, 187, 200, 200, 204, 204, 220, 220, 225, 225, 226, 226, 237, 237, 245, 245, 253, 253, 255, 255, 265, 265, 273, 273, 275, 275, 279, 279, 281, 281, 283, 283, 304, 304, 310, 310, 314, 314, 322, 322, 330, 330, 348, 348, 356, 356, 405, 405, 470, 470, 475, 475, 478, 478, 487, 487, 489, 489, 500, 500, 514, 514, 517, 517, 527, 527, 535, 535, 544, 544, 556, 556], "q = (1/2, 1/2, 1/2)": [56, 56, 58, 58, 70, 70, 81, 81, 84, 84, 84, 84, 89, 89, 94, 94, 100, 100, 103, 103, 107, 107, 107, 107, 120, 120, 122, 122, 134, 134, 136, 136, 140, 140, 143, 143, 144, 144, 149, 149, 162, 162, 165, 165, 180, 180, 181, 181, 190, 190, 192, 192, 212, 212, 213, 213, 222, 222, 228, 228, 241, 241, 243, 243, 252, 252, 257, 257, 261, 261, 273, 273, 274, 274, 279, 279, 283, 283, 283, 283, 307, 307, 310, 310, 314, 314, 320, 320, 331, 331, 346, 346, 359, 359, 407, 407, 472, 472, 472, 472, 481, 481, 483, 483, 495, 495, 497, 497, 515, 515, 515, 515, 526, 526, 534, 534, 547, 547, 556, 556], "q = (1/2, 1/2, 0)": [61, 61, 64, 64, 72, 72, 75, 75, 79, 79, 80, 80, 89, 89, 95, 95, 100, 100, 104, 104, 108, 108, 118, 118, 119, 119, 121, 121, 126, 126, 130, 130, 138, 138, 141, 141, 147, 147, 153, 153, 160, 160, 167, 167, 177, 177, 180, 180, 191, 191, 196, 196, 206, 206, 220, 220, 222, 222, 235, 235, 236, 236, 240, 240, 249, 249, 257, 257, 266, 266, 269, 269, 271, 271, 280, 280, 284, 284, 287, 287, 304, 304, 310, 310, 314, 314, 325, 325, 327, 327, 352, 352, 356, 356, 408, 408, 468, 468, 477, 477, 480, 480, 483, 483, 495, 495, 502, 502, 508, 508, 520, 520, 522, 522, 532, 532, 546, 546, 555, 555]}, "dispersion_cm-1": {"(ζ, 0, 0)": {"ζ = 0": [0, 0, 0, 56, 58, 65, 65, 68, 77, 81, 86, 88, 89, 92, 93, 95, 100, "…", 539, 540, 543, 553, 571], "ζ = 1/4*": [33, 41, 58, 60, 65, 69, 70, 75, 77, 78, 80, 84, 85, 87, 90, "…", 538, 542, 543, 549, 566], "ζ = 1/2": [48, 61, 65, 68, 69, 73, 74, 74, 78, 80, 82, 86, 90, 91, 92, "…", 534, 545, 546, 547, 561]}, "(0, ζ, 0)": {"ζ = 0": [0, 0, 0, 58, 61, 63, 65, 68, 77, 81, 87, 88, 89, 91, 92, 93, 100, "…", 531, 539, 553, 556, 567], "ζ = 1/4*": [16, 18, 33, 47, 52, 67, 67, 76, 78, 81, 88, 88, 89, 89, 91, 95, "…", 530, 541, 549, 559, 566], "ζ = 1/2": [32, 32, 35, 35, 63, 63, 74, 74, 76, 76, 87, 87, 89, 89, 91, 91, 101, 101, 105, 105, 109, 109, 113, 113, 117, 117, 125, 125, 128, 128, "…", 517, 517, 524, 524, 530, 530, 545, 545, 563, 563]}, "(0, 0, ζ)": {"ζ = 0": [0, 0, 0, 56, 58, 65, 65, 68, 77, 81, 86, 88, 89, 91, 92, 93, 100, "…", 539, 540, 551, 553, 565], "ζ = 1/4*": [23, 28, 35, 57, 58, 62, 66, 71, 76, 77, 78, 85, 85, 89, 90, "…", 539, 541, 552, 557, 564], "ζ = 1/2": [41, 41, 54, 54, 61, 61, 67, 67, 70, 70, 78, 78, 86, 86, 90, 90, 100, 100, 106, 106, 116, 116, 118, 118, 119, 119, 123, 123, 125, 125, "…", 516, 516, 529, 529, 539, 539, 549, 549, 562, 562]}}, "density_of_states": {"bin_width_cm-1": 40, "percent_of_modes": [1, 7, 13, 13, 9, 8, 12, 8, 5, 1, 2, 4, 9, 6, 1]}, "mean_frequency_cm-1": 258, "mean_frequency_by_element_cm-1": {"Sr": 135, "Rh": 254, "F": 294}, "debye_temperature_of_the_mean_frequency_K": 495, "widest_gap_cm-1": 52, "branch_groups": [{"branches": 80, "range_cm-1": [0, 293], "kinetic_energy_percent": {"F": 61, "Sr": 29}}, {"branches": 10, "range_cm-1": [303, 335], "kinetic_energy_percent": {"F": 92}}, {"branches": 4, "range_cm-1": [346, 382], "kinetic_energy_percent": {"F": 91}}, {"branches": 2, "range_cm-1": [405, 411], "kinetic_energy_percent": {"F": 94}}, {"branches": 24, "range_cm-1": [463, 574], "kinetic_energy_percent": {"F": 84, "Rh": 15}}], "zero_point_energy_meV_per_atom": 48.0, "vibrational_free_energy_meV_per_atom": {"50 K": 48, "100 K": 45, "200 K": 31, "298 K": 8, "600 K": -101, "1000 K": -304}, "vibrational_entropy_J_per_K_mol_atoms": {"50 K": 2.4, "100 K": 7.9, "200 K": 18.3, "298 K": 26.3, "600 K": 42.3, "1000 K": 54.7}, "isochoric_heat_capacity_J_per_K_mol_atoms": {"50 K": 4.9, "100 K": 11.3, "200 K": 18.4, "298 K": 21.4, "600 K": 23.9, "1000 K": 24.6}, "isochoric_specific_heat_at_298_K_J_per_g_K": 0.52, "mean_on_site_force_constant_N_per_m": {"Sr": 119, "Rh": 596, "F": 119}, "rms_displacement_along_one_axis_at_298_K_Å": {"Sr": 0.1, "Rh": 0.082, "F": 0.119}, "rms_displacement_along_one_axis_at_0_K_Å": {"Sr": 0.043, "Rh": 0.035, "F": 0.065}, "rms_displacement_by_axis_at_298_K_Å": {"Sr": {"a": 0.105, "b": 0.098, "c": 0.098}, "Rh": {"a": 0.079, "b": 0.083, "c": 0.084}, "F": {"a": 0.119, "b": 0.12, "c": 0.119}}}, "structure": {"cell": {"a": 5.513, "b": 11.676, "c": 8.63, "beta": 90.76}, "sites": [["Sr", "4e", 0.2259, 0.0595, 0.1542], ["Sr", "4e", 0.2328, 0.7078, 0.054], ["Rh", "4e", 0.3121, 0.1327, 0.6796], ["F", "4e", 0.0128, 0.227, 0.7132], ["F", "4e", 0.1043, 0.6054, 0.5114], ["F", "4e", 0.1334, 0.5149, 0.1762], ["F", "4e", 0.2367, 0.1642, 0.4585], ["F", "4e", 0.3851, 0.5543, 0.8734], ["F", "4e", 0.4189, 0.1017, 0.8966], ["F", "4e", 0.4864, 0.7243, 0.313]], "relaxed_in": "r²SCAN", "starting_structure": "a calculated one from the Materials Project"}, "ground_state": {"method": "r²SCAN", "program": "dft", "energy_above_hull_meV_per_atom": 0, "magnetic_order": "none"}, "notes_on_the_results": {"notes": ["The zone's boundary is listed only where a wave doubles the cell. The softest mode there has 43% of its kinetic energy on Sr, 33% on F and 24% on Rh, and moves the atoms mostly along a."]}, "run_times": {"this_property": ["r²SCAN single point, 271 runs: from 15 s (40 atoms, 32 k-points) to 67 s (80 atoms, 16 k-points) on 16 vCPUs (AMD EPYC), summing to 2.6 h.", "r²SCAN DFPT permittivity and Born charges with their ground state (40 atoms, 36 k-points, further k-points of its own for the field's response): 59 s on 16 vCPUs (AMD EPYC).", "phonopy, phonon spectrum and thermal properties from given force constants (40 atoms): 16 s on 4 vCPUs (AMD EPYC).", "phonopy, phonon density of states from given force constants (40 atoms): 6 s on 4 vCPUs (AMD EPYC).", "phonopy, phonon dispersion from given force constants (40 atoms): 3 s on 4 vCPUs (AMD EPYC).", "Together these used 42 vCPU-hours."]}}